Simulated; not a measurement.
{"formula": "RaMn(CO3)F2", "space_group": "P6_3/m", "property": "magnetic ground state among collinear orders", "method": {"name": "r²SCAN+U (U = 1.7 eV on Mn)", "program": "dft", "known_error": "On oxides and halides with a U in our tests, it told rightly whether a magnet has a net moment or is an antiferromagnet in 158 of 184, missed measured ordered moments by 0.3 μB on average, and gave an order to 10 of 11 that really have none."}, "notes": ["The moments are spins alone, and a site's is that within a sphere whose radius is about 0.4 of its atom's shortest bond.", "The values with spin–orbit coupling rest on a further run, with no atom moved and the spins started along c. All the others leave it out.", "Nearly all the compounds of Ra from which the hull is built are copies of like elements' compounds, so a missing competing phase is likelier than usual.", "In our tests on oxides of divalent Mn or Ni, the gap in r²SCAN with a U was mostly too narrow, by up to 1.8 eV.", "The nearest spins form triangles, whose three spins can't all be opposed. So a non-collinear order, which this search leaves out, may be lower."], "caution": "Some of these results are doubtful; see the notes after them.", "structure": {"cell": {"a": 4.971, "c": 10.152}, "sites": [["Ra", "2b", 0, 0, 0], ["Mn", "2c", "1/3", "2/3", 0.25], ["C", "2d", "2/3", "1/3", 0.25], ["O", "6h", 0.378, 0.124, 0.25], ["F", "4f", "1/3", "2/3", 0.0474]], "relaxed_in": "r²SCAN+U (U = 1.7 eV on Mn)", "starting_structure": "a guess, made by putting other elements into another crystal's structure, with its cell estimated from like compounds, by learned potentials and a fit to DFT's volumes"}, "values": {"magnetic_order": "antiferromagnetic", "kind_of_order_is_decided_in_this_method": true, "net_moment_μB_per_formula_unit": 0.0, "site_moments_μB": {"Mn": [4.15, -4.15], "F": [0.04, -0.04]}, "with_spin_orbit": {"sizes_of_spin_moments_μB": {"Mn": 4.15}}, "without_it_on_the_same_k_points": {"sizes_of_spin_moments_μB": {"Mn": 4.15}}, "list_of_orders": [{"order": "the ground state's order (spins opposed in 2/3 of the Mn–Mn pairs at 4.97 Å and 1/3 at 5.83 Å)", "energy_meV_per_magnetic_atom": -6.3}, {"order": "spins opposed in 2/3 of the Mn–Mn pairs at 4.97 Å and half at 5.83 Å", "energy_meV_per_magnetic_atom": -6.3}, {"order": "spins opposed in 2/3 of the Mn–Mn pairs at 4.97 Å and 2/3 at 5.83 Å", "energy_meV_per_magnetic_atom": -6.2}, {"order": "parallel spins", "energy_meV_per_magnetic_atom": 0}]}, "ground_state": {"method": "r²SCAN+U", "program": "dft", "energy_above_hull_meV_per_atom": 0}, "notes_on_the_results": {"notes": ["By their coarse meshes of k-points, the list's energies can be several meV off.", "Spins are opposed in 2/3 of the Mn–Mn pairs at 4.97 Å and in 1/3 at 5.83 Å. The spins form (100) layers 1.4 to 2.9 Å apart, two up and two down.", "This is the lowest state found from six collinear starts. The list's distances and energies, per Mn, are from rougher runs with fewer k-points, on the structure relaxed from parallel spins. With the full k-points, and relaxed only where that promised a gain, this state lies 6.3 meV per Mn below parallel spins. Relaxing this order promised next to no gain, so its structure is the one to which the parallel start relaxed. The list leaves out further states, from 0.0 up."]}}